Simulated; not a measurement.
{"formula": "AgPu(SO4)2", "space_group": "C2/m", "property": "magnetic ordering temperature, exchange couplings and magnons", "method": {"name": "r²SCAN+U (U = 1 eV on Pu) fit to collinear orders' energies, with a classical Monte Carlo", "program": "The DFT code and UppASD 6.0.2", "known_error": "Our tests had too few crystals with such spins to give its error."}, "notes": ["These values belong to the calculated collinear order, which may well not be the real one, and another order would have others.", "The couplings are from the energies of collinear orders, with the relaxed crystal held. 10 runs were made, in cells of up to 24 atoms. The k-meshes have 24 to 45 points.", "The Curie–Weiss temperature is much rougher than an ordering temperature, and can have the wrong sign where couplings compete.", "With the same couplings, quantum spins S would have mean-field and Curie–Weiss temperatures (S + 1)/S times as large as these classical ones.", "With a U the couplings and magnons may still be too strong. Classical spins order too low, which can hide that in the temperature.", "The remaining notes are on the crystal's structure and ground state.", "An order of f orbitals can distort a crystal far more here than it really does.", "With spin–orbit coupling a gap in r²SCAN+U is usually too narrow, so it needn't be nearer the real one than the gap without.", "r²SCAN+U can choose the wrong magnetic order, or give one to a crystal that really has none."], "caution": "Some of these results are doubtful; see the notes after them.", "values": {"curie_temperature_K": null}, "structure": {"cell": {"a": 7.994, "b": 5.387, "c": 8.001, "beta": 91.51}, "sites": [["Ag", "2a", 0, 0, 0], ["Pu", "2c", 0, 0, 0.5], ["S", "4i", 0.3838, 0, 0.2541], ["O", "4i", 0.2836, 0, 0.1018], ["O", "4i", 0.2842, 0, 0.4114], ["O", "8j", 0.0077, 0.2747, 0.7356]], "relaxed_in": "r²SCAN+U (U = 1 eV on Pu)", "starting_structure": "a calculated one from the Alexandria database"}, "ground_state": {"method": "r²SCAN+U", "program": "dft", "energy_above_hull_meV_per_atom": 13, "magnetic_order": "ferromagnetic", "kind_of_order_is_decided_in_this_method": false}, "notes_on_the_results": {"notes": ["Because of the f moments of Pu, none of the figures below is given as a value.", "They are fitted to E = −Σ J e·e over pairs of unit vectors, so a positive J favours parallel spins. There are 4 couplings, out to 9.2 Å, which take in those of longer bonds. Of the couplings, 1 is too small to tell from none, and taken as none. The fit has no separate term for 2 bonds within that reach, the shortest at 7.99 Å, so their couplings are either missing or taken in by others. The fit misses the energies by 0.00 meV per spin, where those energies span 0.29 meV per spin. The spins are Pu 5.0 μB, by the orders' net moments. Spin–orbit coupling is left out, and the functional describes the f moments of Pu badly, so what follows may be far from the truth.", "The chief couplings in meV, each with the first atom's number of such neighbours: Pu–Pu +0.06 (4 at 4.82 Å), −0.08 (2 at 5.39 Å), 0.00 (4 at 9.25 Å).", "All of one atom's couplings add up to: Pu +0.07 meV.", "Cooled in UppASD, the model ends in a spiral or canted state, 0.07 meV per spin below this order. That gain is 65.8% of the cooled state's energy. In that state the Pu–Pu pairs at 4.82 Å that are parallel in this order have a mean cosine of +0.31, and the Pu–Pu pairs at 5.39 Å that are parallel in this order have a mean cosine of −0.81.", "In a classical Monte Carlo (UppASD) the cooled state orders at 0.26 K, against 0.79 K in mean field. That state isn't the collinear order that was calculated. In one direction its order has next to no stiffness, since its layers or chains are hardly coupled or since couplings cancel, and a lone layer or chain of such spins never quite orders. So the Monte Carlo's figure is only an estimate: the temperature at which the order spreads across the finite sample that was simulated, or across one of its layers. Whether and where the real crystal orders would depend on its anisotropy and on quantum fluctuations, which are left out. The Curie–Weiss temperature is +0.28 K for these classical spins.", "The remaining notes are on the crystal's structure and ground state.", "The crystal's relaxation moved far from the starting structure.", "The crystal's relaxation began in space group P-3m1 with 12 atoms in the primitive cell, and didn't keep that symmetry.", "The ground state's moments on plutonium are the spins alone, without the orbital moments that spin–orbit coupling brings. The real moments on plutonium, and their order, may be quite different, or they may vanish.", "The magnetic order is undecided, since the lowest states are too close to rank with confidence.", "The gap depends on the order: in r²SCAN+U and on the same k-points, another state, with opposed spins and no net moment, has a gap that is 0.06 eV wider."]}, "run_times": {"this_property": ["r²SCAN+U single point, 4 runs (24 atoms, spin-polarised): from 15 s (36 k-points) to 45 s (45 k-points) on 16 vCPUs, summing to 2.0 min.", "r²SCAN+U single point, 6 runs (24 atoms, 24 k-points, spin-polarised): 65 s to 2.0 min each on 4 vCPUs (Intel Xeon), summing to 8.8 min.", "UppASD, classical Heisenberg Monte Carlo temperature scan with the model's ground state (1 spin and 5 couplings per cell, supercells of some thousands of spins): 27 s on 16 vCPUs (AMD EPYC).", "Together these used 74 vCPU-minutes."]}}